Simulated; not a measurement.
{"material": "amorphous SiO₂/largely crystalline HfO₂ with an oxide layer of 75% Ti and 25% Bi", "family": "dipole layers between amorphous silica and largely crystalline hafnia", "design": {"dopant": "Ti", "codopant": "Bi", "share": 25}, "added_cations_1e14_per_cm2": {"Bi": 1.81, "Ti": 5.44}, "method": "Learned potentials made this structure. NEP89 quenched the two films, and PET-MAD relaxed them, and then, with every mass set to 25 u, melted the middle of the stack at 5000 K, held it at 3200 K for 4.5 ps, cooled it to 1400 K in 9 ps and then to 100 K, and relaxed it. r²SCAN in our DFT code at 500 eV (PAW, Γ point, dipole correction) then relaxed it for up to 12 steps, towards 0.12 eV/Å. Atoms tagged 0 stayed where the potentials put them, and those tagged 2 moved as one body. The undoped stacks' and crystalline oxides' values were calculated beforehand in our DFT code, with the same PAW files. A threshold shift is the vacuum step of a blank, which is the same stack with a layer of HfO₂, less this stack's.", "check_against_measurements": {"summary": "This method missed its check against measured shifts twice. At first, against the stack with no layer, only three of La, Al, Y, Mg and Sc had the right sign, where four were asked. The blank was brought in after that, and Ti, Ta, Sr and three lanthanides were tried, the last with Y standing in for them in the melt. Differences between layers were then 0.32 V off (root mean square), where 0.25 was allowed and predicting no change gives 0.44. Against the blank, ten of the 11 shifts were too negative, and two of the three measured as positive weren't reproduced. The most negative shift was about twice the largest reported for it, and for the four new elements with negative measured shifts, differences were no better than predicting none. So the check supports a large change's direction, and not its size. Most measured doses are unknown, and two values are inferred from abstracts. The other elements, and the gap, thickness and energy, are unchecked.", "properties": {"threshold shift": {"bar": "missed, with differences between layers 0.32 V off, where 0.25 was allowed and predicting no change gives 0.44, and two of three measured positive shifts not reproduced", "least_change_taken_as_resolved": "0.75 V"}}}, "limits": "There is no silicon channel, gate metal or fixed charge, and the layer was put at the interface by hand. The potentials have no explicit long-range electrostatics. PET-MAD's energies favour large dipoles more than r²SCAN's do, so it probably exaggerates differences between layers. The slab's free faces can set its gap. The melt's height is fixed by an assumed volume for each oxide, which the added thickness mostly repeats.", "zero_of_the_shifts": "The blank only adds HfO₂ to HfO₂, which should shift nothing, yet its vacuum step lies 0.26 ± 0.05 V from that of the stack with no layer, for an unknown cause. So the zero of these shifts is unsure by about that much, and those from the blank were mostly more negative than the measured ones.", "cells": 126, "threshold_shift_V": {"mean": -0.28, "standard_error": 0.057}, "added_thickness_angstrom": {"mean": 2.598, "standard_error": 0.019}, "slab_gap_r2SCAN_plus_HSE06_opening_eV": {"mean": 4.276, "standard_error": 0.067}, "energy_per_cation_from_crystalline_oxide_eV": {"mean": -0.048, "standard_error": 0.029}, "single_cells_shifts_V": [-0.25, -0.07, -0.68, -1.04, -1.14, 0.76, -0.96, -1.13, -0.27, -0.47, -0.0, -1.27, -0.93, -0.51, 1.01, -0.36, -0.4, -0.73, -0.16, 0.26, 0.34, -0.42, 0.1, -0.24, 0.68, 0.16, -0.47, 0.01, -0.03, -0.79, -0.29, -0.28, -0.36, 0.95, -0.55, -1.09, -0.49, -0.54, -0.14, -0.64, -0.21, 0.34, -0.16, 0.03, -1.34, 0.79, 1.04, 0.54, 0.18, -0.72, -0.94, -0.81, -1.33, 0.74, 1.71, 0.41, -0.47, 0.06, -1.48, 0.46, -0.43, -0.08, -1.01, -0.47, -0.61, -0.7, -0.55, -0.54, -0.32, -0.13, 0.44, 1.84, -0.12, -0.12, -0.89, -0.09, -1.11, -0.82, 0.08, -0.73, -0.46, -0.91, -1.34, -0.39, 0.37, 0.04, -0.36, -0.36, -0.62, -0.1, -0.93, -0.15, 0.02, 0.15, -1.17, -0.34, -0.12, -1.65, -0.99, -0.13, 0.23, -0.76, 0.32, 0.3, -1.24, -0.24, 0.38, -0.5, -1.15, -1.35, -0.63, -0.12, 0.53, 0.11, -0.78, 0.18, -0.1, -0.57, -0.81, -0.34, 0.85, 0.06, -0.99, 0.72, 0.46, -0.44], "report": "Means over 126 cells, each ± its standard error. Learned potentials melted, quenched and relaxed them, and r²SCAN relaxed their middles further.\nLeft out: 2 because the gap was under 0.2 eV.\nThreshold shift from the blank: −0.28 ± 0.06 V. Single cells scatter by 0.64 V, with quartiles of −0.73, −0.33 and +0.07 V.\nThat is a dipole of −0.10 ± 0.02 D for each added cation, counted positive where the hafnia's side is positive.\nFrom the stack with no layer, the shift would be −0.02 ± 0.06 V. The check against measurements didn't settle which zero is better.\nFormal ionic charges on the same atoms, with no electronic screening, would give −2.01 ± 0.35 V from the blank.\nIn 4 of the cells, HSE06 at fixed atoms moves the shift by −0.02 ± 0.02 V. That isn't included.\nNo measured shift was compared for Bi.\nMeasured with Ti alone, in other stacks: about +0.25 V for 1 nm of its oxide (Maeng et al., Applied Physics Letters 96, 082905, 2010).\nBi: effective coordination number 3.5, with Bi–O bonds of 2.17 Å. Of its oxygens, 36% also bind Si and 49% Hf. Its depths have a standard deviation of 1.8 Å.\nTi: effective coordination number 4.4, with Ti–O bonds of 1.87 Å. Of its oxygens, 29% also bind Si and 58% Hf. Its depths have a standard deviation of 1.8 Å.\nAgainst the stack with no layer, Si–O–Si bridges change by −1.4 ± 0.2 a cell, and oxygens on just one Si by +2.8 ± 0.4. Against the blank, whose HfO₂ itself opens about two bridges, they change by +0.7 ± 0.2 and −1.3 ± 0.4.\nThickness added to the stack with no layer: +2.60 ± 0.02 Å. The melt was held 2.54 Å taller, by an assumed 35.0 Å³ for each added cation with its oxygen, so this thickness mostly repeats an input.\nGap of the whole slab: 4.28 ± 0.07 eV, against 5.10 in the blank. It is r²SCAN's mean of 3.08 eV, plus the 1.20 eV that HSE06 adds in 4 of the cells.\nIn r²SCAN the highest filled state lies 93% on O, with 43% in the two unmelted outer layers. In r²SCAN the lowest empty state lies 73% on Ti, 21% on O, with 1% in the two unmelted outer layers. A state's shares are as our DFT code divides it among the atoms, and another division would give other shares.\nEnergy to take in a cation from Bi₂O₃ (space group 14, relaxed in r²SCAN in VASP) and TiO₂ (space group 136, relaxed in r²SCAN in VASP): −0.05 ± 0.03 eV. It includes what the fast quench leaves in the glass.\nr²SCAN's root mean square force on the melted atoms was 0.16 eV/Å before it relaxed them. The largest force left in a cell has a median of 0.10 eV/Å, and is at most 1.14.", "run_times": ["melt and quench of 2 cells with the learned potential PET-MAD, 64 runs (167 atoms): 2,158 to 6,281 s each on 4 vCPUs (AMD EPYC, Intel Xeon).", "r²SCAN relaxation in our DFT code, 128 runs (167 atoms): 103 to 1,185 s each on 16 vCPUs (AMD EPYC, Intel Xeon).", "HSE06 single point in our DFT code, 4 runs (167 atoms): 488 to 725 s each on 16 vCPUs (AMD EPYC, Intel Xeon)."]}